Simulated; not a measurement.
{"formula": "Pd6GeAs2", "space_group": "P-62m", "property": "electric field gradients and quadrupole couplings", "method": {"name": "r²SCAN", "program": "dft", "known_error": "In our tests on 74 crystals, 83 quadrupole couplings of various elements lay typically 10% from the measured ones, and within 25% four times in five, though small ones can be far off."}, "notes": ["The gradients are for atoms at rest. Vzz is the tensor's principal value of largest size. A coupling is the size of eQVzz/h, for the isotope's tabulated quadrupole moment Q (Stone, IAEA, INDC(NDS)-0833, 2021). A site's number counts its element's sites in the structure's order."], "caution": "Some of these results are doubtful; see the notes after them.", "values": {"sites": {"Pd1": {"Vzz_1e21_V_per_m2": null}, "Pd2": {"Vzz_1e21_V_per_m2": null}, "Ge": {"Vzz_1e21_V_per_m2": -1.88, "asymmetry": 0.0, "isotope": "73Ge", "quadrupole_coupling_size_MHz": 8.92, "highest_NQR_line_MHz": 1.49}, "As": {"Vzz_1e21_V_per_m2": 5.66, "asymmetry": 0.0, "Vzz_axis": "along c", "isotope": "75As", "quadrupole_coupling_size_MHz": 42.6, "highest_NQR_line_MHz": 21.3}}}, "structure": {"cell": {"a": 6.679, "c": 3.581}, "sites": [["Pd", "3f", 0.391, 0, 0], ["Pd", "3g", 0.7349, 0, 0.5], ["Ge", "1a", 0, 0, 0], ["As", "2d", "1/3", "2/3", 0.5]], "relaxed_in": "r²SCAN", "starting_structure": "a guess, made by putting other elements into another crystal's structure, and relaxing or resizing it with learned potentials"}, "ground_state": {"method": "r²SCAN", "program": "dft", "energy_above_hull_meV_per_atom": 0, "magnetic_order": "none"}, "notes_on_the_results": {"notes": ["In 10²¹ V/m², Vzz comes out as +1.32 (asymmetry 0.14) at Pd1 and −1.85 (asymmetry 0.09) at Pd2. That isn't given as a value, since it's what is left of large parts that cancel, on which our codes have disagreed.", "By Löwdin's projections, As's p orbital along the axis of Vzz holds 1.13 electrons, and the two across it 1.20 each on average. These counts move charge from anions to cations, so they compare only between sites with like neighbours, and to about 0.03 electron. In our tests an imbalance of under 0.2 electron followed the gradient poorly.", "At Ge, a coarser mesh of k-points may change the gradient by up to a quarter, or by 0.04 × 10²¹ V/m² where it is small."]}, "run_times": {"this_property": ["r²SCAN single point with electric field gradients (9 atoms, 3,312 k-points): 24 s on 16 vCPUs (AMD EPYC).", "r²SCAN single point with electric field gradients (9 atoms, 1,800 k-points): 47 s on 4 vCPUs (AMD EPYC).", "r²SCAN single point (9 atoms, 896 k-points): 42 s on 4 vCPUs (AMD EPYC).", "Together these used 12 vCPU-minutes."]}}